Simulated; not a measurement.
{"series": "A molecule parts over two of the surface's atoms (the proton's relay: none; the surface: chlorinated rutile TiO₂(110), with 2.6 terminal Cl and 2.6 bridging Cl per nm²; the site: 2; the cation's halogens: Cl₂; the atoms to which its halves are drawn: Ti and O)", "what_changes": "the etchant", "about": "These values are gathered from the members' own records, and the series may have further members that aren't given here. A pair of members is compared in the methods that have both. The methods disagree on it if two put it in opposite orders, each by more than any stated margin, and it's otherwise too close to tell if one is within that margin. Signs are counted likewise. A percentage is null where the mean size is within the margin. Agreement between methods doesn't show that they're right.", "quantities": [{"quantity": "the adsorption energy, in eV", "methods_and_checks": ["Plane-wave PAW DFT on slabs in the DFT code, with no zero-point terms. A learned potential proposed the structures, r²SCAN+rVV10 converged them, and any other method is a single point on those. This sort of step hasn't been checked against measurements. Where 17 saddles from the same search were set against experiments, mostly for small molecules on silicon and metals, r²SCAN+rVV10's energy from the gas was off by 0.38 eV on average (70% of their mean size), and too low in 16. RPBE has no dispersion term, so can put a state that dispersion binds, as it does a large adsorbed molecule, far too high. The methods' agreement is therefore also counted without it."], "members": [{"member": "HCl", "note": "Its own record lists a doubt. Its path starts after some of the surface's atoms have changed their bonds, whose barrier wasn't calculated. In its path's product the new halogen lies nearer to a second cation, Ti103.", "r²SCAN+rVV10": -0.68, "HSE06-D3(BJ)": -0.69, "rev-vdW-DF2": -0.56, "RPBE": 0.17, "ωB97M-V": -0.57}, {"member": "HF", "note": "Its own record lists a doubt. Its path starts after some of the surface's atoms have changed their bonds, whose barrier wasn't calculated. In its path's product the new halogen lies nearer to a second cation, Ti103.", "r²SCAN+rVV10": -0.99, "HSE06-D3(BJ)": -0.86, "rev-vdW-DF2": -0.8, "RPBE": -0.24, "ωB97M-V": -0.9}], "agreement": {"margin": 0.03, "all methods but RPBE": {"on_each_member's_sign": {"agree": 2, "disagree": 0}, "on_each_pair's_order": {"agree": 1, "disagree": 0}}, "all methods": {"on_each_member's_sign": {"agree": 1, "disagree": 1}, "on_each_pair's_order": {"agree": 1, "disagree": 0}}, "HSE06-D3(BJ) against r²SCAN+rVV10": {"on_each_member's_sign": {"agree": 2, "disagree": 0}, "on_each_pair's_order": {"agree": 1, "disagree": 0}, "mean_difference": 0.06, "mean_absolute_difference_as_percent_of_the_mean_size": 8.4, "mean_absolute_difference_in_changes_between_members_as_percent_of_their_mean_size": 45.2}, "rev-vdW-DF2 against r²SCAN+rVV10": {"on_each_member's_sign": {"agree": 2, "disagree": 0}, "on_each_pair's_order": {"agree": 1, "disagree": 0}, "mean_difference": 0.155, "mean_absolute_difference_as_percent_of_the_mean_size": 18.6, "mean_absolute_difference_in_changes_between_members_as_percent_of_their_mean_size": 22.6}, "ωB97M-V against r²SCAN+rVV10": {"on_each_member's_sign": {"agree": 2, "disagree": 0}, "on_each_pair's_order": {"agree": 1, "disagree": 0}, "mean_difference": 0.1, "mean_absolute_difference_as_percent_of_the_mean_size": 12.0, "mean_absolute_difference_in_changes_between_members_as_percent_of_their_mean_size": 6.5}, "RPBE against r²SCAN+rVV10": {"on_each_member's_sign": {"agree": 1, "disagree": 1}, "on_each_pair's_order": {"agree": 1, "disagree": 0}, "mean_difference": 0.8, "mean_absolute_difference_as_percent_of_the_mean_size": 95.8, "mean_absolute_difference_in_changes_between_members_as_percent_of_their_mean_size": 32.3}}}]}